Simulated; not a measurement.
{"step": "CH3CH2CH2* → CH3CHCH2* + H*", "face": "Ir(211)", "about": "Part of a network of reactions for the thermal atomic layer deposition of Ir on itself. The slab was cut from the crystal at rev-vdW-DF2's lattice (a = 3.859 Å), and is 8.5 Å thick, with its lowest 50% of atoms held. It has (111) terraces three atoms wide, between (100) steps. In rev-vdW-DF2's tests of this slab with Cl, CO and an adatom, a finer k-mesh than the energies' moved an energy of adsorption by up to 0.008 eV (0.4%), a wider cell (where the site was the same) by 0.009 eV (0.5%), and more held layers by 0.02 eV (1.2%), where the percentages are of those energies' mean size.", "method": "Plane-wave PAW DFT in our DFT code. rev-vdW-DF2 made the structures and vibrations, from starts that learned potentials proposed, and r²SCAN+rVV10, optB88-vdW and RPBE are single points on those structures. optB88-vdW is close kin to rev-vdW-DF2, so their agreement shows little, and RPBE has no dispersion, so it binds large fragments too weakly. A star marks what is adsorbed. Each fragment is alone in its cell on a clean face, where a film that grows is crowded and rough. Energies are electronic, with no zero-point energy unless they say so. The slab is Ir72, with its lowest 36 atoms held, in a cell of 1.09 nm² by 25 Å, with a dipole correction. Its k-mesh is 2×2 shifted for structures and 3×3 shifted for energies, which are extrapolated from a Gaussian smearing of 0.2 eV. Each energy had a search for lower electronic states. rev-vdW-DF2's also tested for a magnet, and the other methods have spin only where it found one. Wavenumbers are with the slab held still, so by the reduced mass the stretch of a bond to one of its atoms is too low, by up to about half where that atom is much the lighter. Reactants and products are each at their lowest found, and apart, from runs that aren't among those timed here. Atoms count as bonded within 1.22 times the sum of their covalent radii plus 0.1 Å, and hollows of different stacking aren't told apart.", "search": "The learned potential PET-MAD began 18 scans and 40 guesses with the bonds half made, and refined the lowest, which it also tried at 24 other places. Another learned potential climbed from 32 copies of the lowest tops. DFT tried 3 of the lowest paths, and a lower one may exist. Moves between sites and conformers are taken to be faster than the step. One calculator jumped between all these structures, which is the likely cause of any warning on its trajectory's energy.", "known_errors": ["Against 15 barriers of small molecules on Ru, Rh, Ir and NiAl, derived from measurements (three are those of functionals that match molecular beams, one of them RPBE), the mean absolute error was 0.41 eV (46% of the mean size) in rev-vdW-DF2, 0.50 (55%) in r²SCAN+rVV10, 0.35 (39%) in optB88-vdW and 0.16 (18%) in RPBE. On average rev-vdW-DF2 put the 7 from the gas 0.56 eV (77%) too low, the 5 splittings on the surface 0.29 eV (31%) too low and the 3 recombinations 0.28 eV (22%) too high. In rev-vdW-DF2, 29 differences between them of over 0.2 eV (0.87 on average) were 58% off, and 86% had the right sign. So rev-vdW-DF2 missed our pass mark (0.2 eV and 25%, with differences under 50% off and 85% right in sign). RPBE met it. Trends between faces are barely tested. No measured case had a halogen, a precursor or a large ligand, or was on Mo or a silicide.", "A random 162 steps were searched again on PET-MAD alone, about three times as hard and from another seed. In rev-vdW-DF2 its top was over 0.1 eV lower (about 14% of a typical barrier) in 24, and that much higher in 11. Only 10 of the lower ones were converged saddles that lead to the products, and those were at most 0.5 eV lower.", "As a test of the program alone, VASP made r²SCAN+rVV10 single points on the same structures for 1099 steps of smaller fragments without spin. Its barriers differed from our DFT code's by a mean 0.004 eV (0.6% of their mean size), and by at most 0.03."], "outcome": "The top is a saddle that was converged on DFT's forces, with a negative curvature along its mode. DFT relaxations from its two sides gave the structures before and after it. Those could stop at 0.05 eV/Å, so either may be a shelf and no true minimum.", "top_above_the_reactants_eV": {"rev-vdW-DF2": 0.23, "r²SCAN+rVV10": 0.16, "optB88-vdW": 0.33, "RPBE": 0.32, "range": "0.17 eV, 65% of their mean size (0.17 eV without RPBE)"}, "reaction_energy_eV": {"rev-vdW-DF2": -0.74, "r²SCAN+rVV10": -0.8, "optB88-vdW": -0.71, "RPBE": -0.59, "range": "0.21 eV, 30% of their mean size (0.09 eV without RPBE)", "signs": "agree"}, "rates": {"about": "By transition-state theory, at kT/h over the highest in free energy of the top and the two sides, with no tunnelling, diffusion or count of equivalent paths. Where two fragments meet, a constant is per site, and is to be multiplied by both coverages. The adsorbate's atoms vibrate harmonically on a rigid slab, with imaginary modes and those under 50 cm⁻¹ raised to that, which understates the entropy of what is loosely bound.", "°C": [200, 300, 400], "forward": {"rev-vdW-DF2_zero_point_change_to_the_top_eV": -0.11, "rev-vdW-DF2_prefactor_over_the_top_at_300_°C_per_s": "3.2e+12", "log10_rate_constant_per_s": {"rev-vdW-DF2": [11.2, 11.4, 11.6], "r²SCAN+rVV10": [11.9, 12.1, 12.2], "optB88-vdW": [10.1, 10.6, 10.9], "RPBE": [10.2, 10.6, 10.9], "range": [1.8, 1.5, 1.3], "range_without_RPBE": [1.8, 1.5, 1.3]}}, "backward": {"rev-vdW-DF2_zero_point_change_to_the_top_eV": 0.0, "rev-vdW-DF2_prefactor_over_the_top_at_300_°C_per_s": "6.4e+12", "log10_rate_constant_per_s": {"rev-vdW-DF2": [2.4, 4.3, 5.5], "r²SCAN+rVV10": [2.5, 4.3, 5.6], "optB88-vdW": [1.8, 3.7, 5.1], "RPBE": [3.0, 4.8, 6.0], "range": [1.2, 1.1, 0.9], "range_without_RPBE": [0.7, 0.6, 0.5]}}}, "in_rev-vdW-DF2": {"apart": {"CH3CH2CH2*": "C to 2 Ir; H to 1 Ir", "CH3CHCH2*": "C to 1 Ir (×2)", "H*": "H to 2 Ir"}, "along_the_path": {"before": {"eV_against_the_top_on_the_structures_mesh": -0.02, "parting_C4–H5_Å": 1.22, "bonded": "C to 2 Ir; H to 1 Ir (×2); C to 1 Ir"}, "top": {"eV_against_the_top_on_the_structures_mesh": 0.0, "parting_C4–H5_Å": 1.38, "bonded": "C to 2 Ir; H to 1 Ir (×2); C to 1 Ir"}, "after": {"eV_against_the_top_on_the_structures_mesh": -0.72, "parting_C4–H5_Å": 2.53, "bonded": "C to 2 Ir; H to 1 Ir; C to 1 Ir; H to 2 Ir"}}, "at_the_top": {"bonds_to_the_slab_Å": {"C1–Ir(s)": [2.17, 2.3], "H3–Ir(s)": [1.98], "C4–Ir(s)": [2.27], "H5–Ir(s)": [1.72]}, "own_bonds_Å": {"C1–H3": 1.16, "C1–C4": 1.48, "C4–H5": 1.38, "C4–C7": 1.51}, "bader_charge_e": -0.01, "bader_charges_e": {"C1": -0.21, "C4": -0.05, "C7": 0.03}, "work_function_eV": {"clean": 5.53, "with_it": 4.57}, "d_band_centre_of_the_bonded_atoms_when_clean_eV": -1.9, "largest_move_of_a_slab_atom_Å": 0.11, "wavenumbers_cm-1": "420i 69 87 175 215 229 369 400 514 590 717 869 957 1008 1082 1114 1131 1188 1299 1316 1364 1425 1437 1781 2374 2936 2977 3002 3021 3046", "structure_Å": "C1 0.00 0.00 1.69; H2 0.71 0.82 1.83; H3 0.49 -1.01 1.96; C4 -1.32 0.13 2.35; H5 -2.28 0.70 1.55; H6 -1.36 1.02 3.00; C7 -1.98 -1.10 2.94; H8 -1.54 -1.31 3.93; H9 -1.84 -1.97 2.29; H10 -3.06 -0.95 3.08; Ir(s) -1.42 0.38 0.09; Ir(s) 0.74 -1.42 0.05"}}, "run_times": ["a search for a fragment's poses with the learned potential PET-MAD (82 atoms): 427 s on 16 vCPUs (Intel Xeon).", "a search for a step's saddles with the learned potential PET-MAD (82 atoms): 626 s on 16 vCPUs (AMD EPYC).", "rev-vdW-DF2 search for a saddle and its ends in our DFT code, with the learned potential PET-MAD choosing the steps (82 atoms): 986 s on 16 vCPUs (AMD EPYC).", "rev-vdW-DF2 relaxation of a slab in our DFT code (72 atoms): 37 s on 16 vCPUs (AMD EPYC).", "rev-vdW-DF2 single point on a slab in our DFT code, with a search for lower electronic states, 3 runs (72 to 82 atoms): 23 to 590 s each on 16 vCPUs (AMD EPYC).", "r²SCAN+rVV10 single point on a slab in our DFT code, with a search for lower electronic states, 2 runs (72 to 82 atoms): 120 to 711 s each on 16 vCPUs (AMD EPYC, Intel Xeon).", "optB88-vdW single point on a slab in our DFT code, with a search for lower electronic states, 2 runs (72 to 82 atoms): 48 to 73 s each on 16 vCPUs (AMD EPYC, Intel Xeon).", "RPBE single point on a slab in our DFT code, with a search for lower electronic states, 2 runs (72 to 82 atoms): 37 to 85 s each on 16 vCPUs (AMD EPYC, Intel Xeon).", "searches for saddles and their ends with a learned potential, and not DFT (82 atoms): 19 s on one shared H100.", "rev-vdW-DF2 force constants of an adsorbate by finite differences in our DFT code, 2 runs (82 atoms): 592 to 854 s each on 16 vCPUs (AMD EPYC, Intel Xeon)."]}